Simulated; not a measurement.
{"film": "amorphous In–Ga oxide (In:Ga = 1:2)", "defect": "a proton", "series": "Protons in whole cells of amorphous In–Ga–Zn oxides, from film to film", "method": "Plane-wave PAW DFT in our DFT code, at the one k-point (¼, ¼, ¼) and at the film's own fixed lattice. r²SCAN found the structures, with the middle of a smooth cutoff at 330 eV in the searches and then at 540 eV. HSE06, DD-PBE0 and HISS are single points at those structures, at 510 eV. DD-PBE0 has 1/ε∞ = 0.284 of exact exchange, by the film's calculated ε∞, and HISS is a double range-separated hybrid. An even number of electrons was relaxed without spin, and then tested for a lower magnetic state in r²SCAN, but not in the hybrids. \"HSE06, relaxed\" has each structure converged again in HSE06. The search alone was at the k-point (½, ½, ½). A site is named by the metals about its O in the perfect film. The proton was relaxed from three starts on every O, and from more on the lower ones, with no anneal of the film. The hydride was relaxed in holes throughout the cell, and again about the lowest. A minimum or a hop wasn't kept if its atoms that move over 0.5 Å are 20 or more, and form a chain across the cell, and so join their own images. A glass can relax for good when it's disturbed. So at low or limiting minima the defect was undone and the film relaxed, and any gain of over 0.05 eV was added back there, and at each minimum that is nearer to that film than to the first. That test can miss a gain, so a low site may still owe some of its depth to one. It can also find a gain that a form hadn't taken, which puts that form too high. H⁻ was also searched at a few single sites of the same cell, at (¼, ¼, ¼) and with its hops. The lowest of those forms count too where, after tests for a chain and for a gain, they lie clearly under the others in r²SCAN or in a hybrid's single point. At −1, H was also searched throughout the cell as a hydroxyl beside two electrons that metals trap, mostly by drawing two metals together as the O between them made way. That search was at (¼, ¼, ¼), and passed over any form whose undoing left the glass itself lower. Each such form has its own correction for images. It had no hops, so how fast it arises is unknown. The table's energies are r²SCAN single points at 540 eV on the search's structures. An O's lowest minimum may also be one that the search for hops came upon, and the low sites were searched hardest. The cell's lowest were relaxed again at 540 eV. A linear fit of ours, of the hybrids' energies to interatomic distances, then picked any further minima of charge +1 that a hybrid might put under the lowest, and up to three of those were converged too. One was passed over if it lay in another relaxed film, or if its own or a neighbour's undoing showed a gain in r²SCAN, or by that fit one of over half its depth in a hybrid. No value is the fit's. A formation energy has the Fermi level at the same method's conduction edge, with the atoms at rest, counts O from ½O₂ and H from ½H₂, and has Kumagai and Oba's correction for a charge's images, as the mean over the cell's converged structures at that charge. The level is the Fermi level at which the lowest forms that were found at the two charges tie, wherever they lie in the cell. It's counted from that edge, so one in the gap is negative. Lengths, charges and harmonic wavenumbers are r²SCAN's. In, Ga and Zn count as bonded to O within 2.65, 2.35 and 2.5 Å, and to H within 2.45, 2.2 and 2.25. A bond to O is broken or made if it passes that by 0.15 Å on both sides.", "film's_making": "The film is modelled by 8 cubic, periodic and stoichiometric cells of 180 atoms, with no surface and no hydrogen of their own. A learned potential cooled each from a melt, at 10 K/ps from 1,900 to 700 K, at no pressure. r²SCAN relaxed the cells to zero pressure, though a cube keeps a shear stress of about 1 GPa, and aged them: it put a vacancy (neutral, and +2) or a proton at each O, or a hydride beside each metal atom, relaxed, undid that and relaxed again, and kept any form that was over 0.04 eV lower with no O–O or metal–metal bond. A wider search can still find lower ones. A sputtered or ALD film isn't made so, and its structure may differ.", "known_errors": "In six cells of different compositions, r²SCAN's search for the proton went on with more starts at every O and about 70% more hops, which lowered the lowest site in one, by 0.06 eV. An anneal by a learned potential, of 32 ps at up to 900 K, then led to a deeper site in two, by 0.12 and 0.18 eV (9 and 15% of the long-range barrier), or in all six, by up to 0.5, if changes that span the cell count. None of those cells was of lowered density. Some of a site's depth in a hybrid may be a gain of the film's that r²SCAN lacks. The remaining tests were of defects at single sites in such films. Forms in five compositions were relaxed again in cells eight times as large, in r²SCAN at the lower cutoff and with no new search. Some bare vacancies then gave their electrons to the band, and fell by 0.4 to 1.5 eV (30% of r²SCAN's gap or more), so the small cell can hold forms that a film wouldn't. They were all three neutral ones whose filled level lay within 0.3 eV of the conduction edge, three of 13 from there to 0.7, and seven of nine at +1 within 0.6, but none of 13 deeper forms. With electrons kept at the defect, 39 levels moved by 0.05 eV (root mean square; 4% of that gap), and 81 formation energies by 0.06, but 20 others, in which more than five atoms move over 0.5 Å, by 0.18 (15%). At the same structures, 16 r²SCAN levels differed in VASP by 0.04 eV, and 40 formation energies by 0.07 (root mean squares; 3 and 5% of the gap). From each method's conduction edge, 29 levels lay on average 0.57 eV higher in r²SCAN than in the RPA with G₀W₀'s edge, and 0.40 higher in HSE06 (19 and 14% of G₀W₀'s gap). DD-PBE0's and HISS's differed from the RPA's by 2 and 5% of it (root mean squares), though their gaps are 17% wider. Those tests were made before the hydroxyl was searched at −1. With about twice the starts its energy stayed within 0.05 eV at 17 of 24 sites, fell at six, by up to 0.3 eV (about 25% of r²SCAN's gap), and rose at one, by 0.4. A site then also starts from the whole cell's other minima, which lowered about one in eight, by a median of 0.3 eV and up to 1.2. Others may be missed by as much. In cells eight times as large, 20 forms with two electrons trapped beside one H were relaxed again too. Five of the nine whose filled level lay over r²SCAN's conduction edge or within 0.3 eV of it gave them to the band, but none of 11 deeper ones. With their electrons kept, their levels moved by 0.05 eV (root mean square; 3% of r²SCAN's gap). With the hydroxyl, 13 r²SCAN levels differed in VASP by 0.02 eV (2% of the gap), and 11 lay on average 0.57 eV over the RPA's, HSE06's 0.36 over, DD-PBE0's 0.04 under and HISS's 0.06 over (19, 12, 1 and 2% of G₀W₀'s gap). The correction for images puts its whole charge at the H, which by a model of two point charges lowers its level by about 0.02 eV.", "lab_check": "We found no measured thermodynamic level or formation energy of this defect in an amorphous film, so those and their trends with composition are unchecked. r²SCAN and HSE06 make H a shallow donor in crystalline ZnO, In₂O₃ and β-Ga₂O₃, as H or muonium is observed to be, while DD-PBE0 and HISS put its (+1/−1) level 0.3 eV under β-Ga₂O₃'s conduction edge. In dense amorphous InGaZnO₄ each method makes the lowest H⁺ stabler than the lowest H⁻ up to the conduction edge, in all eight cells, and in HSE06 no neutral atom was stable at any of 58 sites, as measured carriers and muons imply. A hydroxyl beside two trapped electrons, which was searched after that check, is stabler than the cell's lowest H⁺ at the edge in one of them in DD-PBE0 and HISS, and in none in r²SCAN or HSE06. With no bar set, H⁻'s filled level there (at the 50 or so sites where it stood out from the valence band) was on average 27% shallower in HSE06 than a measured state that grows with H but may be OH's, and 3 to 6% deeper in HISS and DD-PBE0. Five of hydrogen's harmonic wavenumbers in crystalline ZnO and In₂O₃ were 5.3% from measured ones in r²SCAN (root mean square, with the stretches' anharmonicity taken out), which just misses our bar of 5%. HSE06's gap of amorphous InGaZnO₄ is 21% under measured ones, and DD-PBE0's and HISS's are 8 to 9% over.", "cell": {"name": "cell 8", "atoms": "In24 Ga48 O108", "side_Å": 13.18, "film's_density_g/cm³": 5.82, "defects_per_cm³": "4e+20"}, "table_in_r²SCAN": {"columns": "the O and its metals; and at its lowest minimum, H's distances to that O and to the next in Å, the furthest move of an atom of the film in Å, and the energy. Energies are in eV, over the table's lowest.", "rows": ["72 InGa2 0.974 2.17 0.4 1.14", "73 Ga3 0.985 2.02 1.0 1.39", "74 In2Ga 0.972 2.10 0.3 0.96", "75 In2Ga 0.981 2.47 0.4 0.91", "76 InGa2 1.020 1.71 0.3 1.47", "77 In2Ga 0.980 2.00 1.1 1.13", "78 Ga2 0.975 1.82 0.4 0.36", "79 In2Ga2 0.982 1.94 0.8 0.70", "80 In2Ga2 0.992 1.85 0.4 1.11", "81 InGa2 0.980 1.80 0.7 1.43", "82 InGa2 0.999 1.74 0.4 1.36", "83 Ga2 1.015 1.69 0.4 0.11", "84 In2Ga 1.010 1.57 0.3 0.40", "85 In3 1.031 1.55 0.4 1.07", "86 InGa2 0.970 2.36 0.2 1.17", "87 In2Ga 0.975 2.43 0.3 0.95", "88 InGa2 0.993 1.92 0.6 1.04", "90 In2Ga 1.001 1.83 0.5 1.18", "91 In2Ga2 0.983 1.68 1.0 1.78", "92 InGa2 0.974 1.90 0.2 1.36", "93 In2Ga 0.986 1.74 0.4 0.02", "94 InGa2 0.978 1.94 0.2 0.83", "95 In2Ga 0.974 2.24 1.3 0.72", "96 In2Ga2 0.965 2.23 0.3 1.46", "97 Ga3 1.003 1.73 1.7 0.80", "98 In3Ga 0.975 2.13 0.9 1.10", "100 InGa2 0.992 1.63 0.3 0.44", "101 Ga3 0.978 2.10 0.3 1.07", "102 InGa2 0.992 1.90 0.3 1.44", "103 In2Ga 0.972 2.30 0.2 1.24", "104 InGa2 0.986 2.05 0.4 1.08", "105 InGa3 1.082 1.30 0.4 1.19", "106 InGa2 1.001 1.72 0.4 1.09", "107 InGa2 1.060 1.44 0.8 1.01", "108 Ga3 0.972 2.24 1.1 0.54", "109 InGa2 0.976 2.24 0.3 1.46", "110 InGa2 0.985 1.97 0.3 1.31", "111 In2Ga2 1.003 1.69 1.0 0.90", "112 InGa2 1.020 1.52 0.9 0.99", "113 In2Ga 0.983 1.97 0.3 0.80", "114 InGa2 0.973 2.29 0.2 0.84", "115 In2Ga 0.995 1.95 0.5 0.72", "116 InGa2 1.000 1.61 0.3 0.94", "117 Ga4 0.976 2.36 0.9 1.06", "118 Ga3 0.984 1.77 0.4 1.58", "119 Ga3 0.980 2.53 0.2 1.73", "120 InGa2 0.976 2.44 0.5 1.20", "121 InGa2 1.004 1.64 0.5 0.73", "122 In2Ga2 1.032 1.48 1.1 1.44", "123 InGa2 0.986 2.02 0.4 1.10", "124 InGa2 0.980 2.22 0.5 1.33", "125 InGa3 1.001 1.77 0.5 1.42", "126 InGa2 0.980 2.11 0.6 1.00", "127 Ga3 0.970 2.36 0.4 0.66", "128 In2Ga 0.986 1.82 0.6 0.55", "129 InGa2 0.986 1.90 1.0 0.84", "130 Ga3 0.985 1.96 0.2 1.68", "131 Ga3 0.974 2.41 1.0 0.69", "132 InGa2 1.003 1.65 0.4 0.73", "133 InGa2 0.973 1.92 1.1 1.01", "134 In2Ga2 1.002 1.69 1.0 0.93", "135 InGa3 0.983 1.99 0.5 1.30", "136 In2Ga 0.974 2.03 0.8 0.73", "138 InGa2 1.006 1.69 0.3 1.26", "139 InGa2 0.970 2.48 0.5 1.01", "140 Ga3 1.003 1.69 0.2 1.88", "141 In2Ga 1.057 1.50 0.5 1.44", "142 In2Ga 0.970 2.18 0.2 0.96", "143 InGa2 0.974 2.32 0.2 0.91", "144 In2Ga 1.013 1.65 0.5 0.00", "145 In2Ga2 0.991 2.00 1.4 1.25", "146 InGa2 0.986 1.74 1.1 1.22", "147 InGa2 0.976 2.14 0.3 0.90", "148 InGa2 0.986 1.88 0.4 1.52", "149 Ga3 0.972 2.30 0.2 1.83", "150 In4 0.985 1.89 0.6 1.06", "151 InGa3 1.003 1.90 0.5 1.48", "152 In2Ga 0.980 1.78 1.0 0.78", "153 InGa2 1.001 1.83 0.6 0.91", "154 In2Ga2 0.983 1.69 0.3 1.00", "155 In2Ga 1.020 1.68 0.3 0.44", "156 Ga3 0.991 1.87 1.0 0.84", "157 InGa2 0.978 2.55 0.2 1.20", "158 In3 0.975 2.08 0.4 0.40", "159 InGa2 1.013 1.56 0.5 0.95", "160 InGa2 1.008 1.69 0.3 1.31", "161 In2Ga 0.970 2.40 0.3 0.25", "162 InGa2 0.984 2.01 0.3 1.43", "163 InGa2 1.002 1.85 0.6 1.38", "164 InGa2 1.023 1.56 0.5 0.77", "165 In2Ga 0.977 2.18 1.3 1.01", "166 In2Ga2 0.999 1.55 2.5 0.09", "167 InGa2 0.974 1.86 1.3 1.22", "168 Ga4 1.064 1.42 1.1 1.49", "169 Ga3 0.975 2.22 0.6 1.68", "170 Ga3 1.057 1.45 1.1 1.00", "171 InGa2 1.022 1.51 0.3 0.48", "173 In2Ga 0.974 2.47 0.3 1.02", "174 Ga2 0.985 1.76 0.4 0.11", "175 InGa2 1.002 1.67 1.1 0.87", "176 Ga3 0.974 2.04 0.4 1.01", "178 InGa2 0.978 1.83 1.1 0.30", "179 InGa2 0.995 1.79 0.2 1.23"], "mean_eV": 1.02, "standard_deviation_eV": 0.4, "mean_by_metals_eV": {"Ga2": "0.19 at 3 sites", "In2Ga": "0.77 at 21 sites", "In2Ga2": "1.07 at 10 sites", "InGa2": "1.07 at 44 sites", "Ga3": "1.23 at 15 sites", "InGa3": "1.35 at 4 sites"}}, "O_on_which_no_minimum_was_kept": {"InGa2": 5}, "cell's_gap_eV": {"r²SCAN": 1.74, "HSE06": 2.8, "DD-PBE0": 3.84, "HISS": 3.78, "HSE06, relaxed": 2.84}, "lowest_at_charge_+1": [{"site": "O 144 (In2Ga)", "its_metals_in_the_perfect_film_(and_how_many_O_each_has)": "Ga at 1.78 Å (4 O), In at 2.12 Å (6 O), In at 2.22 Å (6 O)", "hydrogen_is": "a hydroxyl", "hydrogen": [{"nearest_O_Å": 1.012, "next_O_Å": 1.65, "between_those_O_Å": 2.65, "nearest_O's_metals": "Ga at 1.85 Å (4 O), In at 2.34 Å (6 O), In at 2.49 Å (6 O)", "Bader_charge_e": 0.65}], "H's_wavenumbers_cm⁻¹": [2830, 1191, 1042], "film's_change": {"furthest_move": "O by 0.45 Å", "bonds_broken": "1 Ga–O"}, "atoms_within_3.5_Å_xyz": "H 0.00 0.00 0.00; O -0.01 -1.01 0.09; O 0.28 1.63 -0.02; Ga -1.06 -1.86 -1.17; O 1.56 -0.69 2.19; In 2.21 -1.70 0.44; O -2.27 -0.59 -1.57; Ga 2.03 1.96 -0.32; O 2.95 0.36 -0.32; In -0.18 -1.70 2.47; Ga -0.81 2.86 -0.78; O 1.50 -0.05 -2.99", "formation_energy_eV": {"r²SCAN": -1.15, "HSE06": -1.04, "DD-PBE0": -0.62, "HISS": -0.77, "HSE06, relaxed": -1.02}}, {"site": "O 93 (In2Ga)", "its_metals_in_the_perfect_film_(and_how_many_O_each_has)": "Ga at 1.85 Å (5 O), In at 2.05 Å (5 O), In at 2.35 Å (6 O)", "hydrogen_is": "a hydroxyl", "hydrogen": [{"nearest_O_Å": 0.985, "next_O_Å": 1.75, "between_those_O_Å": 2.67, "nearest_O's_metals": "Ga at 1.90 Å (5 O), In at 2.11 Å (5 O)", "Bader_charge_e": 0.64}], "H's_wavenumbers_cm⁻¹": [3318, 1128, 784], "film's_change": {"furthest_move": "O by 0.43 Å", "bonds_broken": "1 In–O"}, "atoms_within_3.5_Å_xyz": "H 0.00 0.00 0.00; O -0.18 -0.78 0.57; O 0.47 0.81 -1.48; Ga -2.00 -1.28 0.85; Ga 1.71 -0.51 -1.97; In 1.08 -1.03 2.24; O 1.97 0.82 1.69; O -2.00 1.81 -0.47; O -2.47 -0.87 -1.15; In -1.52 0.86 -2.31; O 0.68 -1.95 -2.28; O 2.92 -0.87 -0.55; Ga 1.11 2.55 -1.68; Ga 3.22 0.80 0.34; O -3.07 0.08 1.48; In -0.09 -3.32 -0.96", "formation_energy_eV": {"r²SCAN": -1.13, "HSE06": -0.91, "DD-PBE0": -0.48, "HISS": -0.55, "HSE06, relaxed": -0.89}}, {"site": "O 166 (In2Ga2)", "its_metals_in_the_perfect_film_(and_how_many_O_each_has)": "Ga at 2.00 Å (5 O), Ga at 2.09 Å (5 O), In at 2.11 Å (5 O), In at 2.36 Å (6 O)", "hydrogen_is": "a hydroxyl", "hydrogen": [{"nearest_O_Å": 0.998, "next_O_Å": 1.55, "between_those_O_Å": 2.52, "nearest_O's_metals": "In at 2.11 Å (5 O), In at 2.25 Å (6 O), In at 2.34 Å (5 O)", "Bader_charge_e": 0.63}], "H's_wavenumbers_cm⁻¹": [3010, 1194, 894], "film's_change": {"furthest_move": "O by 2.47 Å", "move_over_0.5_Å": "4 O", "bonds_broken": "1 In–O and 5 Ga–O", "bonds_made": "1 In–O and 2 Ga–O"}, "atoms_within_3.5_Å_xyz": "H 0.00 0.00 0.00; O -0.70 -0.71 -0.01; O 1.23 0.85 0.39; Ga 0.02 1.88 1.34; In 0.52 -2.37 -0.46; O 0.94 0.80 -2.51; In -1.71 -1.06 1.98; O -1.41 1.13 2.24; O -0.68 2.82 -0.07; Ga 2.78 -0.11 1.01; O -2.20 1.01 -1.74; O 2.45 -1.72 0.11; O 0.16 -2.09 2.18; In -2.67 -0.97 -1.25; In 2.04 2.04 -1.21; Ga -0.83 0.89 -2.95; O -1.37 -2.62 -1.50", "formation_energy_eV": {"r²SCAN": -1.06, "HSE06": -1.04, "DD-PBE0": -0.67, "HISS": -0.96, "HSE06, relaxed": -1.01}}], "lowest_H⁻_at_charge_−1,_from_164_starts": [{"hydrogen_is": "H on metal", "hydrogen": [{"nearest_O_Å": 2.506, "its_metals": "Ga at 1.80 Å (4 O), In at 2.09 Å (5 O), In at 2.38 Å (5 O)", "Bader_charge_e": -0.49}], "H's_wavenumbers_cm⁻¹": [1212, 881, 735], "film's_change": {"furthest_move": "O by 1.79 Å", "move_over_0.5_Å": "1 O", "bonds_broken": "1 In–O", "bonds_made": "1 Ga–O"}, "atoms_within_3.5_Å_xyz": "H 0.00 0.00 0.00; Ga 0.05 -0.75 -1.63; In 0.78 -0.46 1.89; In -2.11 0.00 1.11; O -1.07 0.66 -2.17; O -0.96 -1.60 1.72; O 1.69 -1.64 -1.25; O 2.45 0.62 1.25; O -1.01 -2.28 -1.44; O -0.76 1.03 2.71; O -2.46 1.81 0.22; O 2.07 -2.15 1.19; In 3.25 -0.75 -0.19; O 1.37 3.01 -0.65", "formation_energy_eV": {"r²SCAN": 0.89, "HSE06": 0.84, "DD-PBE0": 0.43, "HISS": 0.65, "HSE06, relaxed": 0.8}, "notes": ["It came from the search at a single site, whose runs are in that one's record.", "The film doesn't go back once this form is undone, but in r²SCAN stays 0.36 eV over where it began, which could hide a gain of its own."]}, {"hydrogen_is": "H on metal", "hydrogen": [{"nearest_O_Å": 2.491, "its_metals": "Ga at 1.71 Å (4 O), In at 1.88 Å (5 O)", "Bader_charge_e": -0.44}], "H's_wavenumbers_cm⁻¹": [1606, 961, 598], "film's_change": {"furthest_move": "O by 1.44 Å", "move_over_0.5_Å": "2 O", "bonds_broken": "1 In–O and 1 Ga–O", "bonds_made": "1 In–O"}, "atoms_within_3.5_Å_xyz": "H 0.00 0.00 0.00; Ga -1.68 -0.31 -0.12; In 1.46 -0.27 1.14; O -1.16 -1.09 -1.91; O -1.89 0.37 1.59; O 2.50 -0.46 -0.81; O 0.30 -1.83 2.08; O 0.88 1.44 -2.25; O 2.37 1.89 0.42; O 0.81 0.77 2.86; Ga 2.49 1.30 -1.35; O -2.91 0.88 -0.80; O -2.60 -1.99 0.06; In -0.06 -0.09 -3.33; O -0.31 3.28 0.88; In -0.93 -0.30 3.29", "formation_energy_eV": {"r²SCAN": 0.94, "HSE06": 0.78, "DD-PBE0": 0.33, "HISS": 0.38, "HSE06, relaxed": 0.74}}, {"hydrogen_is": "H on metal", "hydrogen": [{"nearest_O_Å": 2.48, "its_metals": "Ga at 1.56 Å (3 O)", "Bader_charge_e": -0.42}], "H's_wavenumbers_cm⁻¹": [1934, 909, 571], "film's_change": {"furthest_move": "Ga by 1.95 Å", "move_over_0.5_Å": "4 Ga", "bonds_broken": "5 Ga–O", "bonds_made": "4 Ga–O"}, "atoms_within_3.5_Å_xyz": "H 0.00 0.00 0.00; Ga 0.12 0.81 -1.33; O 0.47 -1.66 -1.78; O 0.15 2.44 -0.40; O -1.33 0.36 2.07; O 1.14 -1.77 1.38; In -0.02 1.99 1.60; Ga 1.65 -1.97 -0.40; Ga -2.64 -0.37 0.99; O -2.78 -0.52 -0.87; O -1.24 0.69 -2.61; O 2.93 -0.63 -0.51; O 1.64 1.02 -2.38; O -2.00 -2.13 1.21; Ga -0.44 -2.37 2.19; In -1.56 -1.58 -2.50; Ga 2.18 -0.54 2.53; O 1.20 0.93 3.05", "formation_energy_eV": {"r²SCAN": 0.98, "HSE06": 0.73, "DD-PBE0": 0.25, "HISS": 0.16, "HSE06, relaxed": 0.7}}], "level_(+1/−1)_with_H⁻_alone_at_−1,_from_the_conduction_edge_eV": {"r²SCAN": 1.02, "HSE06": 0.89, "DD-PBE0": 0.46, "HISS": 0.56, "HSE06, relaxed": 0.86}, "methods_agree_on_its_sign": true, "lowest_hydroxyls_beside_two_trapped_electrons_at_charge_−1,_from_381_starts": [{"hydrogen_is": "a hydroxyl", "hydrogen": [{"nearest_O_Å": 0.979, "next_O_Å": 2.08, "between_those_O_Å": 3.03, "nearest_O's_metals": "Ga at 1.96 Å (5 O), In at 2.18 Å (6 O), In at 2.60 Å (4 O)", "Bader_charge_e": 0.62}], "trapped_electrons": {"of_the_highest_filled_level": "Ga with 3 O has 20% (and gains 0.64 e), In with 4 O has 18% (and gains 0.55 e)", "closest_of_those_metals": "Ga–In at 2.54 Å, against 3.21 in the perfect film"}, "H's_wavenumbers_cm⁻¹": [3507, 1055, 748], "film's_change": {"furthest_move": "O by 3.68 Å", "move_over_0.5_Å": "3 O and 1 In", "bonds_broken": "2 In–O and 2 Ga–O", "bonds_made": "1 In–O and 2 Ga–O"}, "atoms_within_3.5_Å_xyz": "H 0.00 0.00 0.00; O -0.24 -0.94 0.16; O 0.96 1.78 -0.47; Ga -0.24 -1.91 -1.54; O -1.43 -0.52 -2.07; In 0.42 -1.48 2.17; O 2.17 -0.49 1.52; O -2.80 0.56 0.42; Ga -2.60 0.87 -1.48; O -0.95 0.02 2.97; In -2.65 -1.45 0.95; Ga -0.12 3.00 -1.24; O 1.41 -2.81 -1.14; In 2.84 -1.83 0.01; O -1.92 2.65 -1.00", "formation_energy_eV": {"r²SCAN": 0.06, "HSE06": -0.1, "DD-PBE0": -0.51, "HISS": -0.3, "HSE06, relaxed": -0.18}, "notes": ["Converging it again in HSE06 moved an atom by 0.7 Å, to another structure, whose energy is the one given.", "It came from the search at a single site, whose runs are in that one's record.", "The film doesn't go back once this form is undone, but in r²SCAN stays 1.54 eV over where it began, which could hide a gain of its own."]}, {"hydrogen_is": "a hydroxyl", "hydrogen": [{"nearest_O_Å": 0.974, "next_O_Å": 1.96, "between_those_O_Å": 2.77, "nearest_O's_metals": "Ga at 1.87 Å (4 O), In at 2.33 Å (5 O)", "Bader_charge_e": 0.61}], "trapped_electrons": {"of_the_highest_filled_level": "In with 4 O has 26% (and gains 0.72 e), In with 5 O has 15% (and gains 0.31 e)", "closest_of_those_metals": "In–In at 2.83 Å, against 3.58 in the perfect film"}, "H's_wavenumbers_cm⁻¹": [3578, 1010, 701], "film's_change": {"furthest_move": "O by 2.05 Å", "move_over_0.5_Å": "7 O, 2 Ga and 3 In", "bonds_broken": "6 In–O and 4 Ga–O", "bonds_made": "5 In–O and 3 Ga–O"}, "atoms_within_3.5_Å_xyz": "H 0.00 0.00 0.00; O -0.31 -0.84 0.39; O 0.06 0.89 -1.74; Ga -2.15 -0.95 0.14; O 1.66 0.93 1.49; Ga 1.33 -0.41 -2.21; In 0.71 -0.84 2.49; O 2.61 -0.64 -0.84; Ga 2.90 0.97 0.17; O -0.76 0.63 2.91; O 0.43 -1.95 -2.46; O -2.39 2.00 -0.74; O -2.66 -0.73 -1.68; Ga 0.73 2.62 -1.79; O -3.22 0.16 1.13; In -1.94 1.10 -2.64", "formation_energy_eV": {"r²SCAN": 0.17, "HSE06": -0.05, "DD-PBE0": -0.47, "HISS": -0.35, "HSE06, relaxed": -0.07}, "notes": ["The film doesn't go back once this form is undone, but in r²SCAN stays 1.14 eV over where it began, which could hide a gain of its own."]}, {"hydrogen_is": "a hydroxyl", "hydrogen": [{"nearest_O_Å": 0.985, "next_O_Å": 1.94, "between_those_O_Å": 2.9, "nearest_O's_metals": "In at 2.06 Å (4 O), In at 2.16 Å (5 O)", "Bader_charge_e": 0.62}], "trapped_electrons": {"of_the_highest_filled_level": "In with 3 O has 32% (and gains 0.91 e), In with 5 O has 9% (and gains 0.16 e)", "closest_of_those_metals": "In–In at 2.90 Å, against 3.11 in the perfect film"}, "H's_wavenumbers_cm⁻¹": [3367, 1115, 682], "film's_change": {"furthest_move": "In by 2.07 Å", "move_over_0.5_Å": "1 In and 2 O", "bonds_broken": "4 In–O and 2 Ga–O", "bonds_made": "1 In–O"}, "atoms_within_3.5_Å_xyz": "H 0.00 0.00 0.00; O -0.82 -0.25 -0.49; O 1.58 0.09 1.12; In -1.25 -2.20 0.00; In -1.94 1.52 -1.04; Ga 2.67 -1.06 0.26; O 2.20 -0.86 -1.65; O 0.28 -2.58 1.30; O -1.20 2.60 0.68; Ga 1.21 0.31 2.86; In 0.60 2.61 -1.91; O 2.44 2.03 -1.06; O -0.53 1.05 3.21; O 0.12 -3.15 -1.38", "formation_energy_eV": {"r²SCAN": 0.3, "HSE06": 0.0, "DD-PBE0": -0.42, "HISS": -0.32, "HSE06, relaxed": -0.03}, "notes": ["The film doesn't go back once this form is undone, but in r²SCAN stays 0.99 eV over where it began, which could hide a gain of its own."]}, {"hydrogen_is": "a hydroxyl", "hydrogen": [{"nearest_O_Å": 0.982, "next_O_Å": 2.04, "between_those_O_Å": 3.0, "nearest_O's_metals": "Ga at 2.06 Å (4 O), In at 2.18 Å (6 O), In at 2.26 Å (6 O)", "Bader_charge_e": 0.62}], "trapped_electrons": {"of_the_highest_filled_level": "In with 5 O has 24% (and gains 0.66 e), Ga with 4 O has 18% (and gains 0.42 e)", "closest_of_those_metals": "In–Ga at 2.91 Å, against 3.53 in the perfect film"}, "H's_wavenumbers_cm⁻¹": [3452, 998, 838], "film's_change": {"furthest_move": "O by 1.47 Å", "move_over_0.5_Å": "1 O", "bonds_broken": "1 In–O", "bonds_made": "1 In–O"}, "atoms_within_3.5_Å_xyz": "H 0.00 0.00 0.00; O -0.36 -0.90 0.14; O 1.06 1.62 -0.65; Ga -0.01 -1.86 -1.65; O 2.18 -0.72 1.35; In 0.48 -1.73 1.98; O -1.35 -0.64 -2.23; In -2.38 -1.25 1.10; O -2.92 0.51 0.20; O -1.09 -0.25 2.80; Ga -0.04 2.79 -1.47; Ga -2.60 0.74 -1.69; In 2.66 -1.79 -0.51; O -1.84 2.50 -1.21", "formation_energy_eV": {"r²SCAN": 0.4, "HSE06": 0.24, "DD-PBE0": -0.16, "HISS": 0.06, "HSE06, relaxed": 0.2}, "notes": ["The film doesn't go back once this form is undone, but in r²SCAN stays 0.33 eV over where it began, which could hide a gain of its own."]}], "that_level_with_the_lower_of_H⁻_and_a_hydroxyl_beside_two_trapped_electrons_eV": {"r²SCAN": 0.61, "HSE06": 0.47, "DD-PBE0": 0.08, "HISS": 0.3, "HSE06, relaxed": 0.42}, "methods_agree_on_that_one's_sign": true, "notes": ["The defect was undone at 72 minima of charge +1, and the film gained under 0.05 eV at each."], "run_times": ["rough r²SCAN relaxations of a search, in our DFT code, 183 runs (180 to 181 atoms): 101 to 3,443 s each on 4 vCPUs (AMD EPYC, Intel Xeon).", "r²SCAN single points at the search's sites, with the search for lower states, in our DFT code, 6 runs (181 atoms): 16 to 114 s each on one H100.", "r²SCAN relaxation and single point, in our DFT code, 16 runs (180 to 181 atoms): 190 to 446 s each on 8 vCPUs (AMD EPYC, Intel Xeon).", "single points in HSE06, DD-PBE0, HISS, with the search for lower states, in our DFT code, 29 runs (181 atoms): 41 to 65 s each on one H100.", "HSE06 relaxation and single point, in our DFT code, 9 runs (181 atoms): 24 to 33 s each on one H100.", "single points in HSE06, DD-PBE0, HISS, with the search for lower states, in our DFT code (180 atoms): 38 s on one H200.", "HSE06 relaxation and single point, in our DFT code (180 atoms): 19 s on one H200.", "rough r²SCAN relaxations of a search, in our DFT code (180 atoms): 70 s on 8 vCPUs (AMD EPYC).", "single points in r²SCAN, HSE06, DD-PBE0, HISS, with the search for lower states, in our DFT code (180 atoms): 131 s on one H200.", "single points in HSE06, with the search for lower states, in our DFT code (180 atoms): 2,797 s on 32 vCPUs (Intel Xeon).", "the whole cell's rough r²SCAN force constants, by finite differences, in our DFT code, 23 runs (181 atoms): 138 to 191 s each on one H100.", "r²SCAN saddle search and single point, in our DFT code, 20 runs (181 atoms): 211 to 687 s each on 8 vCPUs (AMD EPYC, Intel Xeon).", "HSE06 saddle search and single point, in our DFT code, 20 runs (181 atoms): 28 to 51 s each on one H100.", "the whole cell's rough r²SCAN force constants, by finite differences, in our DFT code, 4 runs (181 atoms): 8,511 to 14,445 s each on 4 vCPUs (AMD EPYC, Intel Xeon).", "the molecule H₂ in each method, in our DFT code (2 atoms): 43 s on one H200.", "r²SCAN force constants by finite differences, in our DFT code, 12 runs (181 atoms): 218 to 873 s each on 8 vCPUs (AMD EPYC, AMD EPYC 9755, Intel Xeon).", "single points in HSE06, DD-PBE0, HISS, with the search for lower states, in our DFT code, 3 runs (181 atoms): 1,703 to 2,404 s each on 16 vCPUs (AMD EPYC 9755).", "HSE06 relaxation and single point, in our DFT code, 3 runs (181 atoms): 877 to 1,151 s each on 16 vCPUs (AMD EPYC 9755)."]}